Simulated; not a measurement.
{"material": "amorphous Sn₃₆In₂₈Zn₁₈Zr₁₈ oxide", "nominal_atomic_percent": {"In": 10.45, "O": 62.69, "Sn": 13.43, "Zn": 6.72, "Zr": 6.72}, "how_its_cells_were_made": "The learned potential PET-MAD-S 1.6 cooled 6 melts of about 99 atoms (starting temperature 3300 to 4000 K) at 73 to 270 K/ps, with its pressure corrected to DFT's, to 45% of their starting temperature, and then to 300 K in a few ps. VASP, in r²SCAN+rVV10 without spin, then relaxed each glass's atoms and volume at 0 K. Springs kept the hot anions from pairing. So fast a quench leaves more disorder than a real glass has, and the composition may really crystallise or unmix.", "cell": "Number 2 of 6. One cell's values scatter about the glass's.", "atoms_in_the_cell": {"In": 10, "O": 61, "Sn": 13, "Zn": 6, "Zr": 7}, "structure": {"method": "A learned potential's quench, last relaxed in r²SCAN+rVV10 by our DFT code.", "cubic_cell_side_angstrom": 10.723, "positions_angstrom": {"In": [[4.15, 4.46, 8.66], [1.61, 10.19, 9.12], [7.42, 9.85, 9.31], [3.29, 5.72, 5.29], [1.14, 2.55, 8.53], [7.0, 0.23, 6.05], [4.62, 9.29, 0.5], [4.64, 2.76, 4.88], [6.9, 5.3, 10.49], [8.25, 7.67, 1.5]], "O": [[0.96, 0.57, 0.55], [6.5, 3.8, 4.31], [1.0, 9.79, 7.06], [0.34, 9.53, 2.36], [4.11, 5.14, 3.33], [9.75, 3.5, 4.54], [6.15, 6.6, 4.38], [4.72, 6.79, 6.64], [1.5, 1.77, 2.79], [10.22, 7.05, 7.71], [5.67, 1.8, 6.81], [2.24, 10.38, 4.18], [2.51, 3.47, 4.46], [4.87, 1.68, 3.06], [9.09, 1.93, 1.86], [3.3, 8.89, 9.54], [6.13, 5.0, 8.56], [2.02, 6.83, 6.58], [7.52, 1.14, 9.36], [7.59, 1.12, 4.09], [6.0, 8.43, 9.89], [8.78, 6.34, 10.45], [10.34, 4.22, 7.95], [2.33, 4.16, 7.83], [7.66, 4.04, 6.84], [3.61, 9.3, 6.89], [3.72, 0.45, 0.89], [5.68, 10.01, 4.78], [2.14, 6.27, 1.52], [5.83, 10.02, 7.77], [6.4, 0.87, 1.08], [0.3, 4.16, 2.22], [0.7, 8.59, 10.17], [8.24, 4.76, 2.63], [6.46, 6.59, 1.4], [8.41, 1.55, 6.94], [3.11, 3.34, 1.04], [8.88, 6.19, 5.18], [5.38, 9.09, 2.36], [2.85, 1.09, 8.68], [2.65, 8.72, 1.51], [0.97, 5.94, 9.72], [8.67, 9.64, 5.6], [0.23, 8.34, 4.75], [9.0, 9.35, 8.05], [8.09, 9.41, 2.8], [0.54, 2.05, 6.56], [7.14, 7.3, 7.2], [0.32, 3.25, 10.31], [8.72, 9.13, 0.08], [1.23, 5.83, 3.98], [10.68, 0.77, 8.83], [3.83, 6.44, 9.42], [3.08, 7.75, 4.27], [3.29, 1.4, 5.82], [5.12, 2.74, 9.6], [4.68, 4.38, 6.24], [10.44, 0.63, 4.8], [8.08, 3.62, 9.96], [10.05, 7.05, 2.48], [6.01, 3.89, 1.3]], "Sn": [[4.8, 2.24, 0.94], [0.25, 2.37, 1.29], [2.26, 7.25, 10.46], [0.94, 5.68, 7.76], [6.1, 5.25, 2.87], [6.25, 0.05, 2.96], [9.95, 5.37, 3.64], [2.04, 8.81, 5.7], [9.72, 9.77, 3.86], [2.2, 10.66, 2.14], [4.18, 0.51, 7.33], [8.17, 2.9, 3.49], [1.54, 1.65, 4.86]], "Zn": [[7.9, 1.95, 0.32], [9.72, 7.8, 9.46], [9.46, 3.34, 6.46], [10.32, 9.94, 0.55], [5.08, 8.23, 4.14], [9.83, 4.73, 9.95]], "Zr": [[4.83, 8.03, 8.12], [8.9, 7.75, 6.45], [10.0, 0.26, 7.0], [6.48, 5.57, 6.23], [6.96, 2.81, 8.33], [2.36, 4.38, 2.53], [1.36, 7.62, 2.88]]}}, "density": {"method": "The volume that VASP's r²SCAN+rVV10 gave after the learned potential's quench.", "known_error": "It was 4% from the measured density (root mean square) in 45 oxide glasses and dense films.", "g_per_cm3": 6.33}, "thermal_conductivity": {"method": "Calculated by the harmonic theory of Allen and Feldman, in r²SCAN+rVV10 without spin, by our plane-wave PAW DFT code. That relaxed the cell's atoms again at its volume, to 0.003 eV/Å, and found its force constants by perturbation theory, at 500 eV and Γ. They were interpolated to 4×4×4 wavevectors, with the long-ranged forces of the Born charges. A mode's diffusivity sums its couplings to the others by the heat flux, and we gave that sum's delta function a Gaussian's standard deviation of 1.1 meV, which is four spacings of the lower half of the modes. The modes have Bose–Einstein statistics, and the structure is frozen at every temperature. Anharmonicity, the long free paths of sound waves, any electrons' heat and a film's interfaces are left out.", "known_error": "It usually reads low, and it failed its check on films. For about 55 bulk oxide glasses at room temperature, it gave a median 0.8 of the measured value, and 0.65 to 1.1 for eight in ten. About a quarter of those were measured as diffusivities, which we multiplied by our own heat capacities. For 19 oxide and nitride films the median was 0.8 too, but that range was 0.5 to 1.6, and it predicted the changes between one laboratory's films no better than assuming none. In–Zn and In–Ga–Zn oxides read 0.45 to 0.75, and no oxide of Hf or Zr could be checked. Other temperatures are nearly unchecked, and the cold values can be much lower still, as Si₃N₄'s was at 100 K.", "at_300_k_w_per_m_k": 0.834, "along_x_y_and_z_at_300_k_w_per_m_k": [0.806, 0.884, 0.813], "by_temperature_w_per_m_k": {"100 K": 0.438, "150 K": 0.593, "200 K": 0.703, "250 K": 0.78, "300 K": 0.834, "400 K": 0.9, "500 K": 0.936, "600 K": 0.957}}, "dielectric_response": {"method": "Perturbation theory in r²SCAN+rVV10 by our DFT code, on a shifted 2×2×2 mesh, with the ions' part from the harmonic modes at Γ. One soft mode can dominate that part in a cell.", "known_error": "These weren't themselves checked against measurements. In 356 oxide cells both constants were a median 2% above those of a method in VASP, whose static constant erred by about 25% against measured oxides. That one was 1.6 to 1.8 times too high for five of nine films with much La or Zr, and only 0.4 to 0.6 of the four highest measured constants, those of Nb₂O₅, SrTa₂O₆, LaLuO₃ and a bismuth borate.", "electronic_dielectric_constant": 4.38, "static_dielectric_constant": 16.6, "mean_born_charges_e": {"In": 3.35, "O": -2.2, "Sn": 4.04, "Zn": 2.23, "Zr": 4.98}}, "notes_on_the_results": {"remarks": ["2 of the 6 melts showed Bragg peaks at first, and ended amorphous only when cooled again, faster."]}, "run_times": ["r²SCAN+rVV10 relaxation, perturbation theory with a field and Allen–Feldman sums in our DFT code (97 atoms): 404 s on 16 vCPUs (AMD EPYC)."]}